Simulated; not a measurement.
{"formula": "HfAuGa", "space_group": "F-43m", "property": "lattice thermal conductivity", "of": {"temperature_K": 600}, "method": {"name": "the phonons' Boltzmann equation with three-phonon, four-phonon and isotope scattering, and wave-like tunnelling between branches, on forces from r²SCAN", "program": "The DFT code, phono3py 4.13 and FourPhonon 1.3, with our own scripts for the force constants", "known_error": "In our test of r²SCAN near 300 K on 44 crystals that are bonded in three dimensions, it lay typically 13% above single crystals' measured values and 50% above polycrystals', and one in ten was off by a factor of 2."}, "notes": ["The crystal is taken as perfectly ordered, and any mixing of its elements on one kind of site, as in a solid solution, would usually lower the conductivity, and greatly if their masses differ widely.", "The conductivity is a mean over directions, for the perfect lattice as it is at 0 K, whether or not that survives to this temperature.", "The force constants were fitted to the forces in 78 randomly displaced supercells, with Born charges found by perturbation theory with r²SCAN.", "The strongest bonds set the cubic forces' share, which says little of a loosely held atom.", "The carriers' medians are weighted by the heat that each mode carries, and that of the free path needn't be the product of the other two. These medians follow whichever modes still carry the heat, so more scattering can raise them.", "Branches are counted from the lowest at each wavevector.", "The phonons' mesh has 4,913 wavevectors, and a listed mode's share of the heat is that of all its equivalent wavevectors together. The modes nearest Γ also stand for the longer waves that the mesh misses, so their shares, and those of the lowest frequencies, depend on the mesh.", "Tunnelling between branches is in the conductivity, and is left out of the shares of the heat and of the medians.", "The grains' walls are taken to scatter every phonon.", "Wavevectors q are in the reciprocal axes of the conventional cell.", "The values leave out spin–orbit coupling.", "The remaining notes are on the crystal's structure and ground state.", "In an intermetallic compound, boride, carbide or silicide of a transition metal, the gap in r²SCAN can be too wide as well as too narrow.", "With spin–orbit coupling a gap in r²SCAN is usually too narrow, so it needn't be nearer the real one than the gap without."], "caution": "The crystal's structure or ground state is in some doubt; see the notes after the results.", "structure": {"cell": {"a": 6.225}, "sites": [["Hf", "4a", 0, 0, 0], ["Au", "4c", 0.25, 0.25, 0.25], ["Ga", "4b", 0.5, 0.5, 0.5]], "relaxed_in": "r²SCAN", "starting_structure": "a calculated one from the Alexandria database"}, "values": {"conductivity_W_per_m_K": 7.8, "isotopically_pure_conductivity_W_per_m_K": 7.9, "conductivity_in_100_nm_grains_W_per_m_K": 4.4, "frequency_below_which_heat_is_carried_in_100_nm_grains_cm-1": {"50%": 64, "90%": 136}, "percent_of_heat_by_the_lowest_three_branches_in_100_nm_grains": 87, "lattice_thermal_diffusivity_mm2_per_s": 3.8, "isochoric_heat_capacity_MJ_per_m3_K": 2.04, "heat_carriers": {"median_free_path_nm": 53, "median_speed_km_per_s": 2.2, "median_lifetime_ps": 19, "percent_of_heat_capacity_that_carries_half_the_heat": 1.0}, "frequency_below_which_heat_is_carried_cm-1": {"50%": 46, "90%": 101}, "percent_of_heat_by_frequency_cm-1": {"0 to 20": 13, "20 to 40": 30, "40 to 60": 20, "60 to 80": 15, "80 to 100": 11, "100 to 120": 3, "120 to 140": 3, "140 to 160": 4, "over 160": 1}, "percent_of_heat_by_branch": {"1": 29, "2": 28, "3": 36, "4": 3, "5": 1, "6": 3, "7 to 9": 1}, "modes_that_carry_the_most_heat": [{"branch": 3, "at": "q = (1/17, 1/17, 1/17)", "equivalent_wavevectors": 8, "frequency_cm-1": 24, "speed_km_per_s": 4.4, "lifetime_ps": 140, "percent_of_heat": 6.9}, {"branch": 3, "at": "q = (2/17, 0, 0)", "equivalent_wavevectors": 6, "frequency_cm-1": 24, "speed_km_per_s": 3.8, "lifetime_ps": 140, "percent_of_heat": 3.8}, {"branch": 1, "at": "q = (3/17, 1/17, 1/17)", "equivalent_wavevectors": 24, "frequency_cm-1": 22, "speed_km_per_s": 2.3, "lifetime_ps": 120, "percent_of_heat": 3.4}, {"branch": 2, "at": "q = (1/17, 1/17, 1/17)", "equivalent_wavevectors": 8, "frequency_cm-1": 11, "speed_km_per_s": 2.0, "lifetime_ps": 270, "percent_of_heat": 2.8}, {"branch": 1, "at": "q = (1/17, 1/17, 1/17)", "equivalent_wavevectors": 8, "frequency_cm-1": 11, "speed_km_per_s": 2.0, "lifetime_ps": 270, "percent_of_heat": 2.8}, {"branch": 2, "at": "q = (2/17, 0, 0)", "equivalent_wavevectors": 6, "frequency_cm-1": 16, "speed_km_per_s": 2.4, "lifetime_ps": 250, "percent_of_heat": 2.7}, {"branch": 1, "at": "q = (2/17, 0, 0)", "equivalent_wavevectors": 6, "frequency_cm-1": 16, "speed_km_per_s": 2.4, "lifetime_ps": 250, "percent_of_heat": 2.7}, {"branch": 3, "at": "q = (3/17, 1/17, 1/17)", "equivalent_wavevectors": 24, "frequency_cm-1": 43, "speed_km_per_s": 4.0, "lifetime_ps": 30, "percent_of_heat": 2.7}], "heat_capacity_weighted_anharmonic_linewidth_percent_of_frequency": 1.1, "cubic_forces_at_classical_thermal_displacements_percent_of_harmonic": 20, "four_phonon_percent_of_heat_carrying_phonons_scattering": 9, "tunnelling_percent_of_conductivity": 1}, "ground_state": {"method": "r²SCAN", "program": "dft", "energy_above_hull_meV_per_atom": 15, "magnetic_order": "none"}, "notes_on_the_results": {"notes": ["The conductivity would be 11% higher without four-phonon scattering, and 2% lower in the relaxation-time approximation.", "Our own correction for the longest sound waves, which phono3py's mesh samples poorly, gives 11% of the conductivity.", "By the fitted force constants, the lowest optical mode at Γ is 156 cm⁻¹, with 52% of its kinetic energy on Hf, 37% on Ga and 11% on Au; and the lowest mode of the waves that double the cell, at L, is 64 cm⁻¹, moving the atoms mostly across the wavevector, with 54% of its kinetic energy on Au and 39% on Hf. A mode can be low because its atoms are heavy, so these shares needn't show which atom is held most loosely.", "A separate calculation of its harmonic spectrum, by frozen waves, found no imaginary mode at its own wavevectors.", "The remaining notes are on the crystal's structure and ground state.", "The crystal lies 15 meV per atom above another structure of this formula, one from our own calculations in space group P6_3mc."]}, "run_times": {"this_property": ["Drawing of randomly displaced supercells: 1 s on 4 vCPUs (AMD EPYC).", "r²SCAN single point, 74 runs: from 22 s (18 atoms, 18 k-points) to 51 s (24 atoms, 24 k-points) on 4 vCPUs (AMD EPYC), summing to 43 min.", "r²SCAN single point, 8 runs (30 atoms): from 14 s (16 k-points) to 27 s (36 k-points) on 16 vCPUs (AMD EPYC), summing to 2.6 min.", "r²SCAN DFPT permittivity and Born charges with their ground state (3 atoms, 7×7×7 k-mesh, 10×10×10 k-mesh for the density and further k-points of its own for the field's response): 31 s on 4 vCPUs (AMD EPYC).", "phono3py and FourPhonon, phonon Boltzmann transport with three-phonon scattering and randomly sampled four-phonon processes, after a fit of force constants to given forces (3 atoms, 4,913 three-phonon q-points): 95 s on 16 vCPUs (AMD EPYC).", "Together these used 4.1 vCPU-hours."]}}